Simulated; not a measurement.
{"formula": "Rb3Y2ScS6", "space_group": "C2/m", "property": "relaxed structure and formation energy", "method": {"name": "r²SCAN+rVV10", "program": "dft"}, "notes": ["A learned potential took the relaxation's first steps, and DFT finished it. No distortion of lower symmetry was looked for, except any that an order of spins or orbitals brings, so the crystal may be unstable against one.", "The hull is built from a list of measured and predicted phases of these elements, in the same method. Most of those were relaxed by a learned potential and then loosely by DFT, which in a few left the potential's cell as it was.", "In our tests the cohesive energies of 22 transition metals missed by 0.4 eV per atom on average, and a compound carries its elements' errors in proportion.", "A label such as Rb1 counts that element's sites, in the structure's order.", "Our list of phases has no other structure of this formula, so none was compared.", "The gap in r²SCAN+rVV10 is typically 20 to 30% too narrow, by our tests."], "structure": {"cell": {"a": 6.886, "b": 11.926, "c": 7.933, "beta": 106.84}, "sites": [["Rb", "2a", 0, 0, 0], ["Rb", "4g", 0, 0.3309, 0], ["Y", "4h", 0, 0.1665, 0.5], ["Sc", "2d", 0, 0.5, 0.5], ["S", "4i", 0.2428, 0, 0.6914], ["S", "8j", 0.224, 0.3395, 0.6903]], "relaxed_in": "r²SCAN+rVV10", "before_relaxation": {"source": "a calculated one from the Alexandria database", "space_group": "C2/m", "cell": {"a": 6.955, "b": 12.047, "c": 8.007, "beta": 106.84}, "sites": [["Rb", "2a", 0, 0, 0], ["Rb", "4g", 0, 0.3317, 0], ["Y", "4h", 0, 0.1665, 0.5], ["Sc", "2d", 0, 0.5, 0.5], ["S", "4i", 0.2422, 0, 0.6894], ["S", "8j", 0.2234, 0.3395, 0.6887]]}}, "values": {"formation_energy_eV_per_atom": -2.122, "energy_above_hull_meV_per_atom": 8, "cohesive_energy_eV_per_atom": 4.94, "band_gap_eV": 2.43, "gap_is_direct": false, "least_direct_gap_eV": 2.85, "density_g_per_cm3": 3.58, "volume_Å3_per_atom": 25.98, "magnetic_order": "none", "dimensions_of_bonding": 3, "is_polar": false, "nearest_neighbours_Å": {"Sc–S": 2.64, "Y–S": 2.75, "Rb–S": 3.26}, "neighbours": {"Rb1": "6 S (4 at 3.26 and 2 at 3.34 Å)", "Rb2": "6 S (2 at 3.26, 2 at 3.27 and 2 at 3.33 Å)", "Y": "6 S at 2.75 Å [YS₆ octahedron, angles 83 to 95°]", "Sc": "6 S (4 at 2.64 and 2 at 2.65 Å) [ScS₆ octahedron]", "S1": "1 Sc at 2.65 Å, 2 Y at 2.75 Å and 3 Rb (2 at 3.27 and 1 at 3.34 Å)", "S2": "1 Sc at 2.64 Å, 2 Y at 2.75 Å and 3 Rb (2 at 3.26 and 1 at 3.33 Å)"}, "shortest_distances_of_other_pairs_Å": {"Rb–Rb": 3.95, "Y–Y": 3.97, "Y–Sc": 3.97}, "lowest_mixture_of_other_formulas": [{"formula": "RbYS2", "space_group": "R-3m", "share_of_atoms": 0.667, "formation_energy_eV_per_atom": -2.182, "structure_is_from": "the Materials Project"}, {"formula": "RbScS2", "space_group": "R-3m", "share_of_atoms": 0.333, "formation_energy_eV_per_atom": -2.024}], "energy_above_that_mixture_meV_per_atom": 8}, "notes_on_the_results": {"notes": ["Through its 6 S, Y shares edges with 3 Y and 3 Sc. Through its 6 S, Sc shares edges with 6 Y. That count leaves out Rb.", "The formation energy is relative to bcc Rb, hcp Y (ferromagnetic in r²SCAN+rVV10, unlike the real metal; the moments lower that metal by about 40 meV per Y atom), hcp Sc (ferromagnetic in r²SCAN+rVV10, unlike the real metal; the moments lower that metal by about 40 meV per Sc atom) and orthorhombic S₈.", "No moments survive from a start with parallel spins.", "The band gap is indirect, from Γ to the zone-boundary point k = (0, 1, 0). The least direct gap lies at a point near k = (0.48, 0.35, −0.48). Here k is in the reciprocal axes of the conventional cell."], "on_the_method": {"known_error": "On compounds with a large volume per atom in our tests, it missed measured formation enthalpies by 0.06 eV per atom and volumes by 1.7% on average. Its competing phases and elements may have used any of our builds. Put on one zero, their energies agreed within 0.13 meV per atom in nine of ten, but about one magnetic run in fifty ended in another state."}}, "run_times": {"relaxation_and_ground_state": ["The learned potential PET-MAD, first guess at the structure, which DFT may not use (12 atoms): 18 s on 4 vCPUs (Intel Xeon).", "r²SCAN+rVV10 single point (12 atoms, 30 k-points, spin-polarised): 24 s on 4 vCPUs (Intel Xeon).", "r²SCAN+rVV10 single point (12 atoms, 160 k-points): 14 s on 16 vCPUs (Intel Xeon).", "r²SCAN+rVV10 relaxation (12 atoms, 30 k-points, 5 steps): 9 s on 16 vCPUs (AMD EPYC).", "r²SCAN+rVV10 single point with band energies (12 atoms, 30 k-points, bands at 76 k-points): 13 s on 16 vCPUs (Intel Xeon).", "r²SCAN+rVV10 single point with band energies, 2 runs (12 atoms, 30 k-points): 18 s (bands at 18 k-points) and 30 s (bands at 27 k-points) on 4 vCPUs (Intel Xeon).", "Together these used 16 vCPU-minutes."]}}